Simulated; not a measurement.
{"formula": "Cu2InBSe4", "space_group": "I-4", "property": "doping limits", "method": {"name": "r²SCAN supercells of the charged native defects, at one k-point, corrected for their size, and set against HSE06's band edges", "program": "VASP 6.6.1, with our DFT code for the band edges and the permittivity, and pydefect 0.10.1 for the correction", "known_error": "Where two crystals' limits differed by 0.75 eV or more, the one with the lower value had reached the higher measured carrier density in 26 of 26 p-type pairs, mostly against three oxides, and 36 of 47 n-type ones, and in wide gaps the limits can be too hopeful by 0.7 eV or more."}, "notes": ["A limit is the Fermi level at which the first of these native defects costs nothing, and says nothing of whether a dopant dissolves or is shallow.", "The remaining notes are on the crystal's structure and ground state.", "r²SCAN puts Cu's and Ag's filled d levels too high, so such a compound's gap is typically 0.6 to 1.1 eV too narrow, and can close."], "caution": "Some of these results are doubtful; see the notes after them.", "values": {"host_band_gap_eV": 1.72, "p_type_limit_above_valence_band_eV": -0.28, "n_type_limit_below_conduction_band_eV": 1.09, "growth_for_these_limits": "the best for each doping"}, "structure": {"cell": {"a": 5.515, "c": 10.827}, "sites": [["Cu", "2a", 0, 0, 0], ["Cu", "2c", 0, 0.5, 0.25], ["In", "2b", 0, 0, 0.5], ["B", "2d", 0, 0.5, 0.75], ["Se", "8g", 0.2059, 0.2615, 0.8579]], "relaxed_in": "r²SCAN", "starting_structure": "a calculated one from the Open Quantum Materials Database"}, "ground_state": {"method": "r²SCAN", "program": "our DFT code", "energy_above_hull_meV_per_atom": 51, "magnetic_order": "none"}, "notes_on_the_results": {"notes": ["The limits are from vacancies of Cu, In, B and Se; the vacancy of a whole BSe₄ ion; interstitial Cu, In, B and Se; the antisites Se on Cu, Se on B, Se on In, Cu on Se, B on Se, B on Cu, In on Se, In on Cu and Cu on In. Net charges are in brackets, with any spin. With its electrons paired, each is taken at its usual charges, or, if it has none, at growing charges of both signs, up to one that is too great for it, and beyond 4 only as far as its ions' full charges lead. Unpaired electrons are tried where one of those states has a level for them. A listed state needn't be the defect's stable one anywhere in the gap, and at a high charge may include carriers that the host traps beside it. No molecular ion was calculated as an interstitial. The supercell has 48 atoms, and its images lie 10.3 Å apart. There, at one mean-value k-point, away from Γ, VASP relaxed 89 defect structures with PBEsol, and then, with r²SCAN, each defect's best at each charge that it held. A relaxation stops, often at its first step in the second functional, once it is predicted to gain under 4 meV more in the first or 8 meV in the second, and that gain is counted. One that runs out of steps may have up to 50 meV left. The size correction (after Kumagai and Oba) uses a static permittivity of 11.8.", "Aligned by the mean electrostatic potential, HSE06's valence-band top lies 0.55 eV below r²SCAN's, and its conduction-band bottom 0.18 eV above r²SCAN's, whose gap is 0.98 eV with the supercell's settings. The chemical potentials are bounded by the crystal's competing phases, calculated in our DFT code with r²SCAN at 0 K. Any lower form of its own formula is ignored. These energies put the crystal 51 meV per atom above its competing phases of other formulas, so it is taken as level with them, which narrows the chemical potentials' range or fixes them. No growth is in equilibrium with so unstable a crystal. Its own atoms' chemical potentials are on average 0.05 eV higher than those that are used, and one element's may be many times that, which could shift a limit either way.", "p-type limit: −0.28 eV, counted from the valence-band top into the gap, and so inside the band. Only with the Fermi level there would In on Cu (2+) cost nothing. By HSE06's edges that is too near the edge to tell whether p-type doping is hindered. This is with chemical potentials, counted from the elements at 0 K, of −0.33 eV for Cu, −1.71 eV for In, −0.37 eV for B and −0.11 eV for Se, in equilibrium with solid BSe from our own calculations, solid Cu₂InSe₃ from OQMD, solid BSe₂ from the Materials Project and solid Cu₃BSe₄ from Alexandria. The limit depends on how stable solid BSe, solid Cu₂InSe₃ and solid Cu₃BSe₄ really are, for which only a predicted structure was used.", "In that growth, with the Fermi level at the valence-band top, the formation energies, in the order in which the donors would pin it, are 0.55 eV for In on Cu (2+), 1.26 eV for B on Cu (2+), 1.59 eV for the Se vacancy (2+), 2.64 eV for interstitial In (3+), 0.96 eV for Se on In (+), 0.99 eV for interstitial Cu (+), 2.98 eV for interstitial B (3+), 1.13 eV for Se on Cu (+), 6.38 eV for the BSe₄ vacancy (5+), 3.83 eV for In on Se (3+), 2.71 eV for interstitial In (2+, spin 1/2), 1.35 eV for Se on B (+), 2.82 eV for interstitial B (2+, spin 1/2), 1.55 eV for In on Cu (+, spin 1/2), 3.35 eV for In on Se (2+, spin 1/2), 1.84 eV for Cu on Se (+), 2.52 eV for B on Cu (+, spin 1/2), 2.80 eV for the Se vacancy (+, spin 1/2), 3.12 eV for interstitial In (+), 3.13 eV for In on Se (+), 3.24 eV for interstitial B (+) and 3.86 eV for B on Se (+). Where a defect costs more at a greater charge, by these energies it never takes that charge with the Fermi level in the gap. In on Cu (2+) has 4 Se at 2.65 Å, where Cu had 4 Se at 2.46 Å.", "n-type limit: 1.09 eV, counted from the conduction-band bottom into the gap. With the Fermi level there, the Cu vacancy (−) and Cu on In (−, spin 1/2) cost nothing. This is with chemical potentials, counted from the elements at 0 K, of −0.17 eV for Cu, −1.50 eV for In, −0.19 eV for B and −0.28 eV for Se, in equilibrium with solid BSe from our own calculations, solid Cu₂InSe₃ from OQMD and solid CuInSe₂ from the Materials Project. The limit depends on how stable solid Cu₂InSe₃ really is, for which only a predicted structure was used.", "In that growth, with the Fermi level at the conduction-band bottom, the formation energies, in the order in which the acceptors would pin it, are −1.09 eV for the Cu vacancy (−), −1.09 eV for Cu on In (−, spin 1/2), −1.54 eV for Cu on In (2−), −0.88 eV for the B vacancy (2−, spin 1/2), −1.17 eV for the In vacancy (3−), −1.09 eV for the B vacancy (3−), −0.37 eV for the In vacancy (2−, spin 1/2), 2.35 eV for the Se vacancy (3−, spin 1/2), 2.50 eV for B on Se (3−), 1.77 eV for the Se vacancy (2−), 1.96 eV for B on Se (2−, spin 1/2), 3.19 eV for Cu on Se (3−), 2.65 eV for Cu on Se (2−, spin 1/2), 4.62 eV for In on Se (3−), 1.89 eV for the Se vacancy (−, spin 1/2), 2.06 eV for B on Se (−), 4.21 eV for In on Se (2−, spin 1/2), 2.16 eV for Cu on Se (−) and 3.82 eV for In on Se (−). Where a defect costs more at a greater charge, by these energies it never takes that charge with the Fermi level in the gap. For interstitial Se (2−) and Cu on Se (4−) there is only a rough estimate from PBEsol, by which each would pin the Fermi level later. Around the Cu vacancy (−), its 4 nearest Se (at first 2.46 Å away) move about 0.05 Å inwards.", "The BSe₄ vacancy (4+), Se on Cu (3+), Se on Cu (2+), Se on B (3+), Se on B (2+), Se on In (3+), Se on In (2+), Cu on Se (3+), Cu on Se (2+), B on Se (3+), B on Se (2+), In on Se (5+) and In on Se (4+) are left out, since each doesn't hold that charge here, and takes electrons from the valence band or from distant atoms. Whether a defect holds a charge was tested only in PBEsol or r²SCAN, so a state that is left out might be held with the Fermi level between r²SCAN's band edge and HSE06's. The p-type limit lies beyond r²SCAN's own band edge, so such a state could pin the Fermi level sooner. A hole or an electron in a wide orbital that is made of a band's own states is taken to move with that band's edge from r²SCAN to HSE06. The formation energies above include that change, which is 1.11 eV for B on Se (+), 1.11 eV for In on Se (3+), 0.55 eV for In on Se (2+, spin 1/2) and 0.55 eV for the In vacancy (2−, spin 1/2)."]}, "run_times": {"this_property": ["Our DFT code, r²SCAN single point (8 atoms, 4×4×4 k-mesh): 8 s on 4 vCPUs (AMD EPYC).", "Our DFT code, HSE06 single point with band energies (8 atoms, 5×5×5 k-mesh, bands at 2 k-points): 72 s on 16 vCPUs (AMD EPYC).", "Our DFT code, r²SCAN single point with band energies (8 atoms, 128 k-points, bands at 4 k-points): 11 s on 4 vCPUs (AMD EPYC).", "Our DFT code, r²SCAN DFPT Γ-point phonons, permittivity and Born charges with their ground state (8 atoms, 128 k-points, 432-point k-mesh for the density and further k-points of its own for the field's response): 2.2 min on 16 vCPUs (AMD EPYC).", "pydefect, finite-size charge corrections, 134 runs: 2 to 5 s each on 4 vCPUs, summing to 5.2 min.", "Its runs, timed or not, include those on the perfect crystal, and any on an element, but not those behind its hull of competing phases."]}}